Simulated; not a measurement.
{"formula": "Cs", "space_group": "Fm-3m", "property": "relaxed structure and ground state", "method": {"name": "r²SCAN+D4", "program": "dft", "in_general": "The crystal is relaxed with density functional theory in a plane-wave PAW code, using r²SCAN+D4, with spin. That is r²SCAN, a meta-GGA functional, with the D4 correction for dispersion forces. DFT starts from a learned potential's guess (PET-MAD or PET-OMat) where that lies near the starting structure, and from the starting structure too where the guess goes far. A few collinear magnetic orders are tried wherever a moment survives, and the relaxation keeps the starting symmetry unless such an order lowers it. All this is at 0 K, for perfectly ordered crystals, without zero-point energy, spin–orbit coupling or a Hubbard U. D4 adds an attraction between pairs of atoms, whose strength goes by their elements, their numbers of neighbours and their estimated charges, and a term for triples. For many elements the pairs' strength can change abruptly with the number of neighbours, which put steps of up to 40 meV per atom in the energies of their measured crystals as we scaled the cells. Such steps turned up with Be, Na, Mg, K, Ca, Cr, Mn, Fe, Co, Ni, Rb, Sr, Tc, Ru, Pd, In, Sn, Cs, Ba, Eu, Re, Os, Tl and Pb, though seldom with some of them. Smaller ones, of up to about 7 meV per atom, also turned up with some of the other elements, most often Mo and W."}, "notes": ["The dispersion term of r²SCAN+D4 can change abruptly with an atom's number of neighbours. As we scaled measured crystals' cells, this put steps of up to 5 meV per atom in the energies of some with Cs. We didn't check this crystal or its elements' references for such a step. One could make its cell and energy wrong."], "values": {"volume_Å3_per_atom": 123.07, "density_g_per_cm3": 1.79, "formation_energy_eV_per_atom": 0.001, "band_gap_eV": 0.0, "magnetic_order": "none"}, "structure": {"cell": {"a": 7.896}, "sites": [["Cs", "4a", 0, 0, 0]], "relaxed_in": "r²SCAN+D4", "starting_structure": "a calculated one from the Materials Project", "before_relaxation": {"space_group": "Fm-3m", "cell": {"a": 7.897}, "sites": [["Cs", "4a", 0, 0, 0]]}}, "notes_on_the_results": {"notes": ["Relaxed Cs: space group Fm-3m, 1 atom in the primitive cell, 123.07 Å³ per atom, 1.79 g/cm³", "Neighbours: Cs has 12 Cs at 5.58 Å [cuboctahedron].", "Formation energy: 0.001 eV per atom, from bcc Cs (space group Im-3m).", "Magnetism: no moments survive from a start with parallel spins.", "Band gap (r²SCAN+D4): none, so it is a metal. The density of states at the Fermi level, averaged over about 0.1 eV, is 1.19 per eV per atom."]}, "run_times": {"this_calculation": ["r²SCAN+D4 single point (1 atom, 5×5×5 k-mesh, spin-polarised): 3 s on 4 vCPUs (AMD EPYC).", "r²SCAN+D4 relaxation, 2 runs (1 atom): 8 s (9×9×9 k-mesh, 5 steps) and 8 s (12×12×12 k-mesh, 4 steps) on 4 vCPUs (AMD EPYC).", "r²SCAN+D4 single point with band energies (1 atom, 7×7×7 k-mesh, bands at 72 k-points): 2 s on 4 vCPUs (AMD EPYC).", "Together these used 84 vCPU-seconds."]}}